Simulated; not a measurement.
{"material": "amorphous SiO₂/largely crystalline HfO₂ with an oxide layer of 50% Li and 50% Sc", "family": "dipole layers between amorphous silica and largely crystalline hafnia", "design": {"dopant": "Sc", "codopant": "Li", "share": 50}, "added_cations_1e14_per_cm2": {"Li": 3.63, "Sc": 3.63}, "method": "Learned potentials made this structure. NEP89 quenched the two films, and PET-MAD relaxed them, and then, with every mass set to 25 u, melted the middle of the stack at 5000 K, held it at 3200 K for 4.5 ps, cooled it to 1400 K in 9 ps and then to 100 K, and relaxed it. r²SCAN at 500 eV (PAW, Γ point, dipole correction) then relaxed it for up to 12 steps, towards 0.12 eV/Å. Atoms tagged 0 stayed where the potentials put them, and those tagged 2 moved as one body. The undoped stacks' and crystalline oxides' values were calculated beforehand in the DFT code, with the same PAW files. A threshold shift is the vacuum step of a blank, which is the same stack with a layer of HfO₂, less this stack's.", "check_against_measurements": "This method missed its check: for six elements, differences between mean shifts were 0.32 V off, where 0.25 was allowed and predicting no change gives 0.44. That supports a large change's direction, and not its size. The other quantities are unchecked. No measured shift was compared for Li. Measured with Sc alone, in other stacks: −0.05 V for a whole film of its oxide, with fixed charge taken out (Adachi et al., ECS Transactions 11(4), 157, 2007).", "limits": "There is no silicon channel, gate metal or fixed charge, and the layer was put at the interface by hand. The potentials have no explicit long-range electrostatics. PET-MAD's energies favour large dipoles more than r²SCAN's do, so it probably exaggerates differences between layers. The slab's free faces can set its gap. The melt's height is fixed by an assumed volume for each oxide, which the added thickness mostly repeats.", "note": "This is one small glass. Its step scatters from glass to glass by 0.6 to 1.2 V, depending on the layer, so only the mean of many is a prediction. A state's shares are as the DFT code divides it among the atoms, and another division would give other shares.", "zero_of_the_shifts": "The blank only adds HfO₂ to HfO₂, which should shift nothing, yet its vacuum step lies 0.26 ± 0.05 V from that of the stack with no layer, for an unknown cause. So the zero of these shifts is unsure by about that much, and those from the blank were mostly more negative than the measured ones.", "threshold_shift_of_all_cells_V": {"mean": -0.654, "standard_error": 0.082, "cells": 128, "mean_from_the_stack_with_no_layer": -0.389}, "r2SCAN": {"vacuum_step_hafnia_less_silica_eV": 0.561, "slab_gap_eV": 3.78, "highest_filled_state_shares": {"Si": 0.0, "O": 0.96, "Hf": 0.04, "Li": 0.0, "Sc": 0.0}, "lowest_empty_state_shares": {"Si": 0.22, "O": 0.66, "Hf": 0.03, "Li": 0.03, "Sc": 0.06}, "threshold_shift_V": -2.582, "largest_force_left_eV_per_angstrom": 0.1, "dopants": {"Li": {"effective_coordination_number": 2.77, "oxygen_bond_angstrom": 1.962, "share_of_its_oxygens_on_Si": 0.46, "share_of_its_oxygens_on_Hf": 0.62}, "Sc": {"effective_coordination_number": 4.63, "oxygen_bond_angstrom": 2.069, "share_of_its_oxygens_on_Si": 0.44, "share_of_its_oxygens_on_Hf": 0.67}}, "Si_O_Si_bridges": 39, "oxygens_on_one_Si": 18, "O_O_bonds": 0}, "structure_from_the_learned_potentials": {"cell_angstrom": [10.5, 10.5, 28.0], "elements": "Si O O Si O O Si O O O O O O O O O O O Si Si O Si O O O O Si Si O O Si O O Si Si O Si O Si Si O O O O Si Si O O O O O O O Si Si O O O Si Si Si O O Si O O O Si O O O Si O Hf Hf O Hf O O O Hf O O Hf O O O O O O Hf Hf Hf O O O O Hf O Hf Hf O O Hf Hf O O Hf O Hf Hf O Hf O Hf O Hf O O O O O Hf O O Hf O O O Hf O O O O O O O O O O O Hf O Hf O Li O O O Sc Sc Li Sc O O Li Li O Sc O", "tags": "1101100101110010011011110110010001000101000001111001001000110110100010101112221221122122211212112222111212211222211211112211221211212112212211121111111111111111", "positions_angstrom": [[7.241, 3.085, 14.042], [3.652, 6.656, 9.737], [6.627, 9.704, 5.371], [9.707, 2.496, 12.091], [8.43, 6.525, 11.805], [6.718, 4.893, 7.565], [4.509, 2.993, 8.278], [5.891, 2.924, 9.135], [7.6, 8.615, 7.662], [1.516, 9.08, 10.237], [5.663, 6.226, 11.454], [4.077, 9.703, 9.801], [5.556, 5.339, 5.227], [1.045, 4.351, 5.888], [6.672, 1.665, 14.541], [8.348, 3.036, 8.228], [1.243, 9.675, 5.502], [7.52, 4.817, 10.088], [7.216, 3.627, 16.808], [0.204, 8.68, 6.278], [3.634, 8.052, 11.772], [2.921, 1.639, 14.942], [8.325, 2.938, 12.807], [5.682, 4.075, 16.453], [4.457, 6.346, 7.347], [0.426, 3.254, 12.901], [4.062, 6.551, 11.332], [7.862, 9.688, 6.448], [9.864, 2.401, 6.191], [1.886, 2.261, 10.595], [4.021, 10.445, 8.387], [7.293, 3.114, 5.78], [2.915, 6.08, 5.254], [0.649, 2.214, 9.609], [3.371, 5.82, 8.41], [4.822, 3.277, 6.698], [7.117, 3.914, 8.808], [10.139, 0.958, 12.426], [1.555, 5.878, 6.144], [7.17, 6.25, 10.862], [3.652, 4.265, 8.827], [3.831, 10.454, 5.267], [1.917, 5.953, 7.725], [3.85, 1.557, 8.477], [6.113, 4.17, 6.226], [2.956, 9.308, 10.994], [9.3, 6.593, 8.588], [8.141, 3.655, 15.389], [3.0, 2.694, 13.666], [1.891, 1.73, 6.12], [5.171, 9.845, 7.406], [0.223, 0.701, 9.201], [8.015, 0.734, 6.936], [0.844, 2.901, 6.624], [9.49, 6.95, 13.031], [9.223, 9.119, 5.77], [2.683, 10.059, 7.552], [0.941, 3.118, 8.238], [0.238, 9.577, 9.359], [8.488, 7.882, 8.92], [2.395, 0.167, 6.065], [3.256, 5.471, 12.173], [7.693, 4.763, 17.88], [8.362, 2.306, 6.757], [9.268, 9.032, 9.818], [4.749, 7.971, 5.348], [0.517, 7.113, 5.886], [4.431, 6.442, 5.733], [7.099, 7.471, 9.769], [0.293, 8.938, 7.885], [9.861, 2.872, 10.493], [5.069, 9.499, 5.807], [0.823, 4.537, 15.116], [3.862, 2.112, 18.343], [7.473, 7.689, 15.597], [3.799, 9.136, 20.953], [4.917, 7.387, 21.242], [6.282, 0.384, 22.714], [0.56, 8.965, 17.163], [3.798, 5.641, 20.954], [4.914, 0.386, 21.239], [2.341, 0.958, 18.518], [6.184, 4.247, 13.712], [7.58, 9.13, 22.343], [3.799, 2.138, 20.952], [10.009, 7.373, 19.231], [9.05, 5.633, 20.954], [6.326, 2.13, 20.756], [8.724, 0.38, 22.765], [10.12, 3.912, 19.134], [9.544, 5.687, 18.305], [2.332, 9.134, 22.347], [2.099, 7.726, 17.126], [3.475, 3.888, 22.766], [3.24, 5.093, 14.978], [6.017, 6.502, 16.533], [8.724, 3.879, 22.764], [4.914, 3.889, 21.24], [8.729, 7.382, 22.771], [7.577, 2.13, 22.34], [4.243, 8.917, 15.267], [2.356, 3.548, 18.589], [3.795, 8.836, 17.274], [2.329, 2.137, 22.342], [1.78, 4.803, 13.389], [1.033, 3.887, 22.716], [9.051, 9.13, 20.953], [9.499, 9.114, 18.344], [8.589, 7.36, 17.226], [10.168, 7.382, 21.245], [10.164, 3.882, 21.24], [1.08, 9.125, 20.763], [7.58, 5.631, 22.343], [0.571, 2.868, 16.861], [7.475, 0.484, 16.012], [3.481, 7.389, 22.773], [0.738, 2.094, 18.68], [10.076, 0.447, 19.082], [0.853, 5.925, 17.405], [2.51, 7.868, 15.271], [6.328, 9.128, 20.759], [6.287, 7.382, 22.716], [2.117, 4.41, 16.685], [7.697, 9.979, 17.947], [6.283, 3.885, 22.714], [2.329, 5.637, 22.346], [5.256, 7.395, 19.113], [1.076, 2.13, 20.758], [5.412, 7.437, 14.35], [5.166, 5.468, 14.91], [6.327, 5.632, 20.758], [8.377, 9.385, 15.035], [1.077, 5.631, 20.76], [4.934, 3.805, 19.096], [8.552, 6.632, 14.343], [3.475, 0.388, 22.764], [9.049, 2.129, 20.95], [1.341, 1.138, 14.654], [1.038, 7.381, 22.721], [1.034, 0.386, 22.715], [5.092, 0.559, 18.983], [5.419, 5.609, 18.269], [9.277, 1.099, 15.394], [10.165, 0.381, 21.241], [3.27, 2.485, 16.322], [5.812, 8.085, 8.515], [6.056, 9.389, 16.162], [0.331, 6.038, 12.853], [9.97, 8.493, 13.059], [10.329, 2.741, 15.094], [5.637, 9.235, 18.336], [2.448, 5.245, 19.432], [10.074, 10.131, 14.107], [2.802, 10.416, 12.104], [7.256, 2.113, 17.349], [7.106, 1.435, 19.12], [9.684, 5.051, 9.4], [3.431, 5.863, 17.649], [1.847, 1.543, 12.43], [3.838, 0.314, 14.889]]}, "structure_after_r2SCAN": {"cell_angstrom": [10.5, 10.5, 28.0], "elements": "Si O O Si O O Si O O O O O O O O O O O Si Si O Si O O O O Si Si O O Si O O Si Si O Si O Si Si O O O O Si Si O O O O O O O Si Si O O O Si Si Si O O Si O O O Si O O O Si O Hf Hf O Hf O O O Hf O O Hf O O O O O O Hf Hf Hf O O O O Hf O Hf Hf O O Hf Hf O O Hf O Hf Hf O Hf O Hf O Hf O O O O O Hf O O Hf O O O Hf O O O O O O O O O O O Hf O Hf O Li O O O Sc Sc Li Sc O O Li Li O Sc O", "tags": "1101100101110010011011110110010001000101000001111001001000110110100010101112221221122122211212112222111212211222211211112211221211212112212211121111111111111111", "positions_angstrom": [[7.253, 3.21, 13.97], [3.664, 6.685, 9.71], [6.627, 9.704, 5.371], [9.721, 2.537, 12.068], [8.432, 6.562, 11.786], [6.718, 4.893, 7.565], [4.509, 2.993, 8.278], [5.892, 2.925, 9.127], [7.6, 8.615, 7.662], [1.501, 9.115, 10.227], [5.652, 6.282, 11.449], [4.069, 9.699, 9.795], [5.556, 5.339, 5.227], [1.045, 4.351, 5.888], [6.675, 1.793, 14.462], [8.348, 3.036, 8.228], [1.243, 9.675, 5.502], [7.494, 4.834, 10.091], [7.226, 3.78, 16.726], [0.204, 8.68, 6.278], [3.591, 8.069, 11.755], [2.952, 1.767, 14.912], [8.341, 3.02, 12.746], [5.699, 4.23, 16.35], [4.457, 6.346, 7.347], [0.45, 3.3, 12.845], [4.054, 6.587, 11.307], [7.862, 9.688, 6.448], [9.864, 2.401, 6.191], [1.88, 2.258, 10.57], [4.021, 10.445, 8.387], [7.293, 3.114, 5.78], [2.915, 6.08, 5.254], [0.638, 2.227, 9.597], [3.371, 5.82, 8.41], [4.822, 3.277, 6.698], [7.117, 3.914, 8.808], [10.147, 1.004, 12.412], [1.555, 5.878, 6.144], [7.158, 6.275, 10.866], [3.652, 4.265, 8.827], [3.831, 10.454, 5.267], [1.917, 5.953, 7.725], [3.85, 1.557, 8.477], [6.113, 4.17, 6.226], [2.937, 9.34, 10.992], [9.297, 6.597, 8.618], [8.158, 3.765, 15.308], [3.015, 2.798, 13.613], [1.891, 1.73, 6.12], [5.171, 9.845, 7.406], [0.193, 0.72, 9.176], [8.015, 0.734, 6.936], [0.844, 2.901, 6.624], [9.506, 7.001, 13.01], [9.223, 9.119, 5.77], [2.683, 10.059, 7.552], [0.941, 3.118, 8.238], [0.221, 9.601, 9.353], [8.48, 7.888, 8.927], [2.395, 0.167, 6.065], [3.255, 5.476, 12.098], [7.739, 4.92, 17.769], [8.362, 2.306, 6.757], [9.254, 9.053, 9.807], [4.749, 7.971, 5.348], [0.517, 7.113, 5.886], [4.431, 6.442, 5.733], [7.087, 7.486, 9.762], [0.293, 8.938, 7.885], [9.866, 2.914, 10.467], [5.069, 9.499, 5.807], [0.822, 4.623, 15.05], [3.902, 2.293, 18.296], [7.495, 7.811, 15.561], [3.869, 9.327, 20.875], [4.986, 7.579, 21.164], [6.351, 0.576, 22.636], [0.507, 9.154, 16.998], [3.867, 5.832, 20.876], [4.984, 0.578, 21.162], [2.387, 1.13, 18.463], [6.218, 4.385, 13.617], [7.65, 9.321, 22.265], [3.869, 2.33, 20.874], [10.115, 7.568, 19.137], [9.119, 5.825, 20.876], [6.395, 2.322, 20.678], [8.794, 0.572, 22.687], [10.178, 4.107, 19.054], [9.567, 5.864, 18.271], [2.401, 9.326, 22.269], [2.052, 7.898, 17.02], [3.545, 4.08, 22.688], [3.239, 5.224, 14.913], [6.008, 6.646, 16.426], [8.794, 4.07, 22.686], [4.983, 4.08, 21.162], [8.798, 7.574, 22.693], [7.646, 2.321, 22.262], [4.247, 9.041, 15.208], [2.39, 3.726, 18.52], [3.776, 8.963, 17.197], [2.398, 2.328, 22.264], [1.787, 4.854, 13.351], [1.102, 4.078, 22.638], [9.12, 9.321, 20.875], [9.52, 9.301, 18.284], [8.573, 7.544, 17.198], [10.238, 7.573, 21.167], [10.234, 4.073, 21.163], [1.149, 9.316, 20.685], [7.649, 5.822, 22.265], [0.594, 2.989, 16.799], [7.461, 0.614, 15.934], [3.55, 7.58, 22.695], [0.784, 2.256, 18.622], [10.116, 0.622, 19.001], [0.831, 6.09, 17.279], [2.488, 8.026, 15.176], [6.397, 9.32, 20.681], [6.357, 7.574, 22.638], [2.118, 4.571, 16.632], [7.716, 10.151, 17.873], [6.352, 4.076, 22.636], [2.398, 5.828, 22.268], [5.311, 7.568, 19.03], [1.145, 2.322, 20.68], [5.365, 7.558, 14.249], [5.166, 5.602, 14.805], [6.396, 5.823, 20.68], [8.297, 9.514, 14.879], [1.146, 5.822, 20.682], [4.982, 3.997, 19.009], [8.581, 6.714, 14.331], [3.544, 0.579, 22.686], [9.118, 2.321, 20.872], [1.377, 1.25, 14.632], [1.107, 7.573, 22.643], [1.103, 0.578, 22.637], [5.14, 0.744, 18.898], [5.408, 5.792, 18.176], [9.302, 1.163, 15.394], [10.234, 0.572, 21.163], [3.31, 2.632, 16.266], [5.797, 8.123, 8.558], [6.059, 9.503, 16.115], [0.322, 6.071, 12.769], [10.011, 8.534, 13.042], [10.335, 2.819, 15.064], [5.649, 9.404, 18.266], [2.503, 5.432, 19.369], [10.069, 10.174, 14.112], [2.812, 10.453, 12.096], [7.242, 2.263, 17.257], [7.114, 1.601, 19.03], [9.647, 5.166, 9.677], [3.419, 6.045, 17.572], [1.862, 1.592, 12.431], [3.878, 0.45, 14.832]]}, "run_times": ["melt and quench of 2 cells with the learned potential PET-MAD, 64 runs (160 atoms): 2,253 to 5,041 s each on 4 vCPUs (AMD EPYC, Intel Xeon).", "r²SCAN relaxation, 128 runs (160 atoms): 98 to 742 s each on 16 vCPUs (AMD EPYC, Intel Xeon).", "HSE06 single point, 4 runs (160 atoms): 437 to 565 s each on 16 vCPUs (AMD EPYC)."]}